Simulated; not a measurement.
{"formula": "Na6BaO4", "space_group": "P4_2/nmc", "property": "relaxed structure and formation energy", "method": {"name": "r²SCAN", "program": "dft", "known_error": "On oxides and halides in our tests, it missed measured formation enthalpies by 0.07 eV per atom and volumes by 1% on average. Its competing phases and elements may have used any of our builds. Put on one zero, their energies agreed within 0.13 meV per atom in nine of ten, but about one magnetic run in fifty ended in another state."}, "notes": ["A learned potential took the relaxation's first steps, and DFT finished it. No distortion of lower symmetry was looked for, except any that an order of spins or orbitals brings, so the crystal may be unstable against one.", "The hull is built from a list of measured and predicted phases of these elements, in the same method. Most of those were relaxed by a learned potential and then loosely by DFT, which in a few left the potential's cell as it was.", "A label such as Na1 counts that element's sites, in the structure's order.", "The formation energy is relative to bcc Na, bcc Ba and O₂ molecules.", "The relaxed crystal is itself among the listed phases, one from the Materials Project.", "The gap in r²SCAN is typically 20 to 30% too narrow, by our tests."], "caution": "Some of these results are doubtful; see the notes after them.", "structure": {"origin_choice": 2, "cell": {"a": 8.018, "c": 5.617}, "sites": [["Na", "4d", 0.25, 0.25, 0.2314], ["Na", "8f", 0.5356, 0.4644, 0.25], ["Ba", "2a", 0.75, 0.25, 0.75], ["O", "8g", 0.25, 0.0189, 0.4832]], "relaxed_in": "r²SCAN", "before_relaxation": {"source": "a calculated one from the Materials Project", "space_group": "P4_2/nmc", "origin_choice": 2, "cell": {"a": 8.03, "c": 5.612}, "sites": [["Na", "4d", 0.25, 0.25, 0.2343], ["Na", "8f", 0.5356, 0.4644, 0.25], ["Ba", "2a", 0.75, 0.25, 0.75], ["O", "8g", 0.25, 0.0203, 0.4857]]}}, "values": {"formation_energy_eV_per_atom": -1.579, "energy_above_hull_meV_per_atom": 32, "cohesive_energy_eV_per_atom": 3.38, "band_gap_eV": 2.18, "gap_is_direct": false, "least_direct_gap_eV": 2.29, "density_g_per_cm3": 3.12, "volume_Å3_per_atom": 16.42, "magnetic_order": "none", "dimensions_of_bonding": 3, "is_polar": false, "nearest_neighbours_Å": {"Na–O": 2.32, "Ba–O": 2.52}, "neighbours": {"Na1": "4 O (2 at 2.32 and 2 at 2.33 Å) [NaO₄ tetrahedron, angles 105 to 111°]", "Na2": "4 O (2 at 2.32 and 2 at 2.64 Å, the nearest two 134° apart) [NaO₄ tetrahedron, uneven bonds, angles 99 to 134°]", "Ba": "4 O at 2.52 Å [BaO₄ tetrahedron, angles 106 to 117°]", "O": "6 Na (3 at 2.32, 1 at 2.33 and 2 at 2.64 Å) and 1 Ba at 2.52 Å"}, "shortest_distances_of_other_pairs_Å": {"Na–Na": 2.81, "Na–Ba": 3.24}, "lowest_mixture_of_other_formulas": [{"formula": "Na2O", "space_group": "Fm-3m", "share_of_atoms": 0.818, "formation_energy_eV_per_atom": -1.356, "structure_is_from": "the Materials Project"}, {"formula": "BaO", "space_group": "Fm-3m", "share_of_atoms": 0.182, "formation_energy_eV_per_atom": -2.759, "structure_is_from": "the Materials Project"}], "energy_above_that_mixture_meV_per_atom": 32}, "notes_on_the_results": {"notes": ["Through its 4 O, Na1 shares edges with 6 Na, and corners with 8 Na (Na–O–Na 105 to 123°) and 4 Ba. Through its 4 O, Na2 shares edges with 4 Na and 1 Ba, and corners with 12 Na (Na–O–Na 96 to 166°) and 2 Ba. Through its 4 O, Ba shares edges with 4 Na, and corners with 16 Na.", "Learned potentials relaxed some other structures of this formula and put them higher, and DFT didn't calculate them, so one may still be lower. The nearest is in space group I-43m, and is estimated to lie about 15 meV per atom higher.", "No moments survive from a start with parallel spins.", "The band gap is indirect, from Z to Γ. The least direct gap lies at Γ."]}, "run_times": {"relaxation_and_ground_state": ["The learned potential PET-MAD, first guess at the structure, which DFT may not use (22 atoms): 10 s on 4 vCPUs (Intel Xeon).", "r²SCAN single point, 2 runs (22 atoms): 27 s (175 k-points) and 30 s (24 k-points, spin-polarised) on 4 vCPUs (Intel Xeon).", "r²SCAN relaxation (22 atoms, 24 k-points, 5 steps): 20 s on 4 vCPUs (Intel Xeon).", "r²SCAN single point with band energies (22 atoms, 24 k-points, bands at 39 k-points): 8 s on 16 vCPUs (Intel Xeon).", "r²SCAN single point with band energies (22 atoms, 24 k-points, bands at 6 k-points): 14 s on 4 vCPUs (Intel Xeon).", "Together these used 8.9 vCPU-minutes."]}}